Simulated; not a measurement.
{"material": "Zn(0001) on Si-ended CoSi(111) (FeSi structure)", "family": "metal films on silicides and a germanide", "design": {"metal": "Zn(0001)", "substrate": "CoSi(111):Si"}, "interface": "Zn(0001) on Si-ended CoSi(111) (FeSi structure)", "metal_structure": "hcp", "model": "A clean film on a clean face, at 0 K. It is strained to a common cell with at least six of its atoms to a layer, and never to a smaller one or a multiple of that, even where the two lattices match, so it usually meets the face at many different sites. The work of adhesion is the work to part them, or twice the metal's surface energy if that is less. The contact angle follows from it by the Young–Dupré equation.", "method": "r²SCAN+rVV10 with PAW at 450 eV, in the DFT code. The learned potential PET-MAD searched for the face's reconstruction and the film's placing, and DFT relaxed the lowest that it found, with the ceramic's lower half held and the film's outer layers rigid. There is no dipole correction. Each material's crystal and surface energy, and an insulator's band edges, were calculated once beforehand, and aren't among this design's timed runs.", "check_against_measurements": {"summary": "No measurement of wetting was found for these crystals, so the values are unchecked. On insulating oxides and halides, the same method's changes were 0.73 J/m² off, against 0.84 for predicting none.", "properties": {}}, "warnings": ["This face's ending names its highest atoms, or an ionic crystal's highest cation, which needn't make up its whole outer plane."], "work_of_adhesion_J_per_m2": 1.15, "work_to_part_J_per_m2": 2.4, "work_to_part_before_sides_relax_J_per_m2": 3.05, "work_to_part_by_PET_MAD_J_per_m2": 2.02, "given_back_as_sides_relax_J_per_m2": {"film": 0.4, "ceramic": 0.26}, "contact_angle_degrees": 0, "metal_surface_energy_J_per_m2": 0.58, "ceramic_surface_energy_mean_of_both_faces_J_per_m2": 2.83, "first_layer_above_highest_ceramic_atom_angstrom": 1.46, "first_layer_to_nearest_ceramic_atom": {"Zn–Co": {"least_angstrom": 2.4, "mean_angstrom": 2.55, "film_atoms": 16, "film_atoms_near_the_least": 13, "near_means_within_angstrom": 0.35}, "Zn–Si": {"least_angstrom": 2.37, "mean_angstrom": 2.66, "film_atoms": 16, "film_atoms_near_the_least": 13, "near_means_within_angstrom": 0.35}}, "in_the_top_angstrom_of_a_cell_of_the_bare_face": "1 Si and 3 Co", "area_angstrom2": 99.5, "film_principal_strains": [0.0237, 0.0237], "angle_as_laid_between_film_shortest_in_plane_bond_and_face_shortest_repeat_degrees": 30.0, "k_mesh": [3, 3, 1], "crystals": ["CoSi is indexed in P213, with a = 4.376 Å, as DFT relaxed it. It started from the Crystallography Open Database's entry 1010036, which PET-MAD relaxed first."], "structure_relaxed_by_PET_MAD": {"cell_angstrom": [[-9.282, 5.359, 0.0], [-9.282, -5.359, 0.0], [0.0, 0.0, 29.137]], "elements": ["Co", "Co", "Co", "Si", "Si", "Si", "Si", "Si", "Si", "Si", "Si", "Si", "Co", "Co", "Co", "Co", "Co", "Co", "Co", "Co", "Co", "Si", "Si", "Si", "Co", "Co", "Co", "Si", "Si", "Si", "Si", "Si", "Si", "Si", "Si", "Si", "Co", "Co", "Co", "Co", "Co", "Co", "Co", "Co", "Co", "Si", "Si", "Si", "Co", "Co", "Co", "Si", "Si", "Si", "Si", "Si", "Si", "Si", "Si", "Si", "Co", "Co", "Co", "Co", "Co", "Co", "Co", "Co", "Co", "Si", "Si", "Si", "Co", "Co", "Co", "Si", "Si", "Si", "Si", "Si", "Si", "Si", "Si", "Si", "Co", "Co", "Co", "Co", "Co", "Co", "Co", "Co", "Co", "Si", "Si", "Si", "Zn", "Zn", "Zn", "Zn", "Zn", "Zn", "Zn", "Zn", "Zn", "Zn", "Zn", "Zn", "Zn", "Zn", "Zn", "Zn", "Zn", "Zn", "Zn", "Zn", "Zn", "Zn", "Zn", "Zn", "Zn", "Zn", "Zn", "Zn", "Zn", "Zn", "Zn", "Zn", "Zn", "Zn", "Zn", "Zn", "Zn", "Zn", "Zn", "Zn", "Zn", "Zn", "Zn", "Zn", "Zn", "Zn", "Zn", "Zn", "Zn", "Zn", "Zn", "Zn", "Zn", "Zn", "Zn", "Zn", "Zn", "Zn", "Zn", "Zn", "Zn", "Zn", "Zn", "Zn"], "positions_angstrom": [[-6.189, 3.572, 5.5], [-9.283, -1.788, 5.5], [-12.378, 3.572, 5.5], [-8.672, 0.265, 5.999], [-2.484, 0.265, 5.999], [-14.86, 0.265, 5.999], [-8.272, 3.075, 5.998], [-11.366, -2.284, 5.998], [-5.178, -2.284, 5.998], [-10.906, 2.016, 5.998], [-4.717, 2.016, 5.998], [-7.812, -3.343, 5.998], [-6.884, 1.392, 6.777], [-9.978, -3.967, 6.777], [-13.072, 1.392, 6.777], [-13.237, -1.299, 6.777], [-7.048, -1.299, 6.777], [-10.142, 4.06, 6.777], [-17.011, -0.096, 6.778], [-10.823, -0.096, 6.778], [-4.635, -0.096, 6.778], [-6.189, 3.572, 7.635], [-9.283, -1.787, 7.635], [-12.377, 3.572, 7.635], [-9.283, 1.786, 7.872], [-3.095, 1.786, 7.872], [-15.471, 1.786, 7.872], [-8.702, 3.917, 8.521], [-11.796, -1.442, 8.521], [-5.608, -1.442, 8.521], [-11.419, 1.223, 8.521], [-5.231, 1.223, 8.521], [-8.325, -4.136, 8.521], [-7.727, 0.217, 8.521], [-1.539, 0.217, 8.521], [-13.915, 0.217, 8.521], [-16.118, -0.372, 9.318], [-9.93, -0.372, 9.318], [-3.742, -0.372, 9.318], [-7.09, 2.304, 9.318], [-10.184, -3.055, 9.318], [-13.278, 2.304, 9.318], [-13.921, -1.934, 9.318], [-7.733, -1.934, 9.318], [-10.827, 3.426, 9.318], [-9.282, 1.786, 10.128], [-3.094, 1.786, 10.128], [-6.188, -3.573, 10.128], [-12.376, 0.0, 10.363], [-6.188, 0.0, 10.363], [0.0, 0.0, 10.363], [-5.608, 2.108, 11.067], [-8.704, -3.238, 11.068], [-11.791, 2.104, 11.074], [-14.503, -0.56, 11.069], [-8.304, -0.546, 11.076], [-2.116, -0.553, 11.07], [-7.753, 3.799, 11.075], [-10.84, -1.557, 11.069], [-4.641, -1.562, 11.069], [-9.944, 3.189, 11.824], [-13.036, -2.177, 11.851], [-6.831, -2.162, 11.84], [-10.17, 0.511, 11.825], [-3.975, 0.516, 11.849], [-16.374, 0.524, 11.839], [-7.735, 1.654, 11.823], [-10.836, -3.702, 11.85], [-13.926, 1.635, 11.838], [-12.411, -0.017, 12.682], [-6.158, -0.023, 12.681], [-9.278, -5.324, 12.682], [-15.48, -1.795, 12.843], [-9.282, -1.775, 12.844], [-3.083, -1.792, 12.844], [-8.705, 0.343, 13.643], [-2.453, 0.313, 13.609], [-14.888, 0.301, 13.589], [-8.322, 3.009, 13.642], [-11.42, -2.284, 13.612], [-5.194, -2.325, 13.59], [-10.825, 2.003, 13.643], [-4.69, 1.966, 13.612], [-7.764, -3.337, 13.592], [-6.859, 1.409, 14.283], [-9.968, -3.832, 14.415], [-13.075, 1.42, 14.384], [-13.36, -1.359, 14.414], [-7.068, -1.312, 14.388], [-10.17, 4.071, 14.284], [-16.987, -0.109, 14.384], [-10.822, -0.128, 14.287], [-4.517, -0.172, 14.411], [-15.612, -1.872, 15.104], [-9.288, -1.627, 15.105], [-2.95, -1.867, 15.107], [-21.654, 1.782, 15.724], [-19.474, 2.574, 17.004], [-16.942, 4.373, 16.859], [-24.218, 0.658, 16.368], [-19.435, 0.125, 16.371], [-17.055, 1.724, 16.124], [-14.72, 3.179, 16.124], [-22.054, -0.497, 17.0], [-16.999, -0.791, 16.85], [-14.621, 0.435, 16.12], [-12.458, 1.72, 16.837], [-19.323, -2.335, 16.57], [-23.444, 3.268, 17.0], [-21.318, 4.49, 16.376], [-19.258, 5.851, 16.574], [-26.38, 1.824, 16.576], [-22.482, 0.507, 19.159], [-20.142, 1.689, 19.156], [-17.713, 3.067, 19.03], [-15.402, 4.44, 18.924], [-20.136, -0.904, 18.812], [-17.81, 0.492, 18.928], [-15.47, 1.768, 18.326], [-13.224, 3.064, 19.011], [-17.765, -2.24, 18.9], [-15.469, -0.824, 19.028], [-13.189, 0.386, 18.926], [-10.841, 1.801, 18.902], [-24.73, 1.793, 18.801], [-22.338, 3.128, 19.15], [-20.094, 4.437, 18.821], [-17.791, 5.782, 18.901], [-21.656, 1.775, 21.266], [-19.336, 3.115, 21.266], [-17.015, 4.454, 21.266], [-23.977, 0.435, 21.266], [-19.336, 0.435, 21.266], [-17.015, 1.775, 21.266], [-14.695, 3.115, 21.266], [-21.656, -0.905, 21.266], [-17.015, -0.905, 21.266], [-14.695, 0.435, 21.266], [-12.374, 1.775, 21.266], [-19.336, -2.244, 21.266], [-23.977, 3.115, 21.266], [-21.656, 4.454, 21.266], [-19.336, 5.794, 21.266], [-26.298, 1.775, 21.266], [-22.43, 0.435, 23.637], [-20.109, 1.775, 23.637], [-17.789, 3.115, 23.637], [-15.468, 4.454, 23.637], [-20.109, -0.905, 23.637], [-17.789, 0.435, 23.637], [-15.468, 1.775, 23.637], [-13.148, 3.115, 23.637], [-17.789, -2.244, 23.637], [-15.468, -0.905, 23.637], [-13.148, 0.435, 23.637], [-10.827, 1.775, 23.637], [-24.75, 1.775, 23.637], [-22.43, 3.115, 23.637], [-20.109, 4.454, 23.637], [-17.789, 5.794, 23.637]]}, "structure_relaxed_by_DFT": {"cell_angstrom": [[-9.282, 5.359, 0.0], [-9.282, -5.359, 0.0], [0.0, 0.0, 29.137]], "elements": ["Co", "Co", "Co", "Si", "Si", "Si", "Si", "Si", "Si", "Si", "Si", "Si", "Co", "Co", "Co", "Co", "Co", "Co", "Co", "Co", "Co", "Si", "Si", "Si", "Co", "Co", "Co", "Si", "Si", "Si", "Si", "Si", "Si", "Si", "Si", "Si", "Co", "Co", "Co", "Co", "Co", "Co", "Co", "Co", "Co", "Si", "Si", "Si", "Co", "Co", "Co", "Si", "Si", "Si", "Si", "Si", "Si", "Si", "Si", "Si", "Co", "Co", "Co", "Co", "Co", "Co", "Co", "Co", "Co", "Si", "Si", "Si", "Co", "Co", "Co", "Si", "Si", "Si", "Si", "Si", "Si", "Si", "Si", "Si", "Co", "Co", "Co", "Co", "Co", "Co", "Co", "Co", "Co", "Si", "Si", "Si", "Zn", "Zn", "Zn", "Zn", "Zn", "Zn", "Zn", "Zn", "Zn", "Zn", "Zn", "Zn", "Zn", "Zn", "Zn", "Zn", "Zn", "Zn", "Zn", "Zn", "Zn", "Zn", "Zn", "Zn", "Zn", "Zn", "Zn", "Zn", "Zn", "Zn", "Zn", "Zn", "Zn", "Zn", "Zn", "Zn", "Zn", "Zn", "Zn", "Zn", "Zn", "Zn", "Zn", "Zn", "Zn", "Zn", "Zn", "Zn", "Zn", "Zn", "Zn", "Zn", "Zn", "Zn", "Zn", "Zn", "Zn", "Zn", "Zn", "Zn", "Zn", "Zn", "Zn", "Zn"], "positions_angstrom": [[-6.189, 3.572, 5.5], [-9.283, -1.788, 5.5], [-12.378, 3.572, 5.5], [-8.672, 0.265, 5.999], [-2.484, 0.265, 5.999], [-14.86, 0.265, 5.999], [-8.272, 3.075, 5.998], [-11.366, -2.284, 5.998], [-5.178, -2.284, 5.998], [-10.906, 2.016, 5.998], [-4.717, 2.016, 5.998], [-7.812, -3.343, 5.998], [-6.884, 1.392, 6.777], [-9.978, -3.967, 6.777], [-13.072, 1.392, 6.777], [-13.237, -1.299, 6.777], [-7.048, -1.299, 6.777], [-10.142, 4.06, 6.777], [-17.011, -0.096, 6.778], [-10.823, -0.096, 6.778], [-4.635, -0.096, 6.778], [-6.189, 3.572, 7.635], [-9.283, -1.787, 7.635], [-12.377, 3.572, 7.635], [-9.283, 1.786, 7.872], [-3.095, 1.786, 7.872], [-15.471, 1.786, 7.872], [-8.702, 3.917, 8.521], [-11.796, -1.442, 8.521], [-5.608, -1.442, 8.521], [-11.419, 1.223, 8.521], [-5.231, 1.223, 8.521], [-8.325, -4.136, 8.521], [-7.727, 0.217, 8.521], [-1.539, 0.217, 8.521], [-13.915, 0.217, 8.521], [-16.118, -0.372, 9.318], [-9.93, -0.372, 9.318], [-3.742, -0.372, 9.318], [-7.09, 2.304, 9.318], [-10.184, -3.055, 9.318], [-13.278, 2.304, 9.318], [-13.921, -1.934, 9.318], [-7.733, -1.934, 9.318], [-10.827, 3.426, 9.318], [-9.282, 1.786, 10.128], [-3.094, 1.786, 10.128], [-6.188, -3.573, 10.128], [-12.376, 0.0, 10.363], [-6.188, 0.0, 10.363], [0.0, 0.0, 10.363], [-5.602, 2.103, 11.069], [-8.7, -3.238, 11.069], [-11.79, 2.101, 11.073], [-14.504, -0.556, 11.068], [-8.301, -0.543, 11.073], [-2.114, -0.544, 11.069], [-7.756, 3.801, 11.073], [-10.847, -1.559, 11.07], [-4.642, -1.565, 11.068], [-9.934, 3.197, 11.833], [-13.025, -2.169, 11.86], [-6.822, -2.154, 11.849], [-10.178, 0.516, 11.834], [-3.984, 0.522, 11.86], [-16.382, 0.528, 11.849], [-7.734, 1.645, 11.833], [-10.836, -3.712, 11.861], [-13.925, 1.626, 11.848], [-12.41, -0.023, 12.683], [-6.15, -0.019, 12.683], [-9.284, -5.317, 12.683], [-15.482, -1.804, 12.826], [-9.29, -1.767, 12.828], [-3.072, -1.789, 12.828], [-8.7, 0.344, 13.636], [-2.448, 0.31, 13.614], [-14.895, 0.284, 13.602], [-8.324, 3.011, 13.634], [-11.42, -2.276, 13.615], [-5.175, -2.324, 13.602], [-10.821, 2.003, 13.635], [-4.694, 1.966, 13.613], [-7.776, -3.321, 13.604], [-6.86, 1.402, 14.316], [-9.969, -3.83, 14.446], [-13.074, 1.392, 14.381], [-13.357, -1.36, 14.444], [-7.043, -1.3, 14.384], [-10.158, 4.074, 14.318], [-17.01, -0.093, 14.383], [-10.825, -0.118, 14.318], [-4.518, -0.17, 14.442], [-15.625, -1.851, 15.07], [-9.259, -1.62, 15.071], [-2.959, -1.892, 15.071], [-21.658, 1.782, 15.724], [-19.428, 2.628, 16.968], [-16.934, 4.454, 16.778], [-24.158, 0.696, 16.409], [-19.463, 0.159, 16.411], [-17.022, 1.713, 16.164], [-14.75, 3.164, 16.164], [-22.036, -0.568, 16.967], [-17.056, -0.828, 16.774], [-14.627, 0.47, 16.163], [-12.408, 1.706, 16.768], [-19.358, -2.329, 16.589], [-23.504, 3.283, 16.966], [-21.349, 4.489, 16.412], [-19.242, 5.819, 16.594], [-26.359, 1.846, 16.592], [-22.48, 0.517, 19.071], [-20.159, 1.688, 19.065], [-17.712, 3.09, 18.937], [-15.366, 4.453, 18.834], [-20.168, -0.915, 18.866], [-17.842, 0.524, 18.833], [-15.47, 1.776, 18.391], [-13.207, 3.06, 18.933], [-17.795, -2.207, 18.843], [-15.485, -0.824, 18.936], [-13.2, 0.351, 18.829], [-10.853, 1.753, 18.842], [-24.726, 1.83, 18.868], [-22.331, 3.116, 19.065], [-20.076, 4.41, 18.865], [-17.756, 5.785, 18.844], [-21.656, 1.774, 21.183], [-19.335, 3.114, 21.183], [-17.015, 4.454, 21.183], [-23.976, 0.434, 21.183], [-19.335, 0.434, 21.183], [-17.015, 1.774, 21.183], [-14.694, 3.114, 21.183], [-21.656, -0.906, 21.183], [-17.015, -0.906, 21.183], [-14.694, 0.434, 21.183], [-12.374, 1.774, 21.183], [-19.335, -2.245, 21.183], [-23.976, 3.114, 21.183], [-21.656, 4.454, 21.183], [-19.335, 5.793, 21.183], [-26.297, 1.774, 21.183], [-22.429, 0.434, 23.553], [-20.109, 1.774, 23.553], [-17.788, 3.114, 23.553], [-15.468, 4.454, 23.553], [-20.109, -0.905, 23.553], [-17.788, 0.434, 23.553], [-15.468, 1.774, 23.553], [-13.147, 3.114, 23.553], [-17.788, -2.245, 23.553], [-15.468, -0.905, 23.553], [-13.147, 0.434, 23.553], [-10.826, 1.774, 23.553], [-24.75, 1.774, 23.553], [-22.429, 3.114, 23.553], [-20.109, 4.454, 23.553], [-17.788, 5.793, 23.553]]}, "work_of_adhesion_is_capped": "The calculated work to part is larger than the metal's own work of cohesion, so the work of adhesion is the latter. The work to part is the interface's, and a margin of under about 0.1 J/m² doesn't settle which would break first.", "run_times": ["search of a film's placings with PET-MAD (160 atoms): 116 s on 16 vCPUs (Intel Xeon).", "r²SCAN+rVV10 relaxation of a slab, 5 runs (64 to 160 atoms): 34 to 1,107 s each on 16 vCPUs (AMD EPYC, Intel Xeon)."]}